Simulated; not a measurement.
{"formula": "Zr5Mn", "space_group": "C2/m", "property": "orbital make-up of the electronic states", "method": {"name": "r²SCAN, with Löwdin's projections of the states", "program": "our DFT code", "known_error": "In our tests on 61 crystals, our DFT code and VASP agreed within 0.05 eV on a centre and 1 point on a share nine times in ten, but another choice of orbitals often changes a share by 10 to 60% of itself, and typically moves a centre by 0.1 eV, or by 0.3 for an early metal's d and 0.7 for a metal's p."}, "notes": ["Our DFT code projects the states on free atoms' orbitals, made orthogonal by Löwdin's method, and our own script averages over energy, so counts and shares are approximate.", "A shell's centre is the mean energy of the middle 80% of its filled states, over all its element's atoms, and its marks are the means around their 10% and 90% points. Its count includes its share of the bonds, so a formally empty shell has one too.", "Energies are from the Fermi level, and states are counted down to −12 eV, or −17 for Zr 4d. A shell may have gaps between its marks, so its centre is a mean and needn't be a level. Weight in a distant band can pull a mark far out, and the centre too.", "Densities of states are of both spins, and are converged to about 5%, except beside narrow peaks and in dips. Those at the Fermi level are averaged over about 0.1 eV, so beside a steep edge they take in its tail.", "The rest of the states lies in shells that aren't named, such as most elements' outer s, or in no orbital, as between the atoms. Most metals' empty p shells aren't projected on, so their neighbours' counts and shares take in part of that weight.", "The remaining notes are on the crystal's structure and ground state.", "r²SCAN can give a metal moments that are too large, or that the real one lacks, and can choose the wrong order."], "structure": {"cell": {"a": 11.102, "b": 3.466, "c": 7.196, "beta": 109.93}, "sites": [["Zr", "2a", 0, 0, 0], ["Zr", "4i", 0.3294, 0, 0.1824], ["Zr", "4i", 0.3491, 0, 0.6454], ["Mn", "2c", 0, 0, 0.5]], "relaxed_in": "r²SCAN", "starting_structure": "a calculated one from the Alexandria database"}, "values": {"filled_shells": {"Zr 4d": {"electrons_per_atom": 3.2, "centre_eV": -1.41, "lower_mark_eV": -3.0, "upper_mark_eV": -0.3}, "Mn 3d": {"electrons_per_atom": 5.6, "centre_eV": -2.76, "lower_mark_eV": -3.5, "upper_mark_eV": -0.7}}, "states_at_the_fermi_level_per_eV_per_atom": 1.32, "mean_states_per_eV_per_atom_in_ranges_from_the_fermi_level": {"−1.5 to 0 eV": 1.19, "−0.3 to 0 eV": 1.31, "0 to 0.3 eV": 1.36, "0 to 1.5 eV": 1.16}, "shares_at_the_fermi_level_percent": {"Zr 4d": 75, "Mn 3d": 12, "the rest": 13}, "states_at_the_fermi_level_per_eV_per_atom_of_its_element": {"Zr 4d": 1.19, "Mn 3d": 0.91}}, "ground_state": {"method": "r²SCAN", "program": "our DFT code", "energy_above_hull_meV_per_atom": 119, "magnetic_order": "ferromagnetic"}, "notes_on_the_results": {"notes": ["Within 1.5 eV of the Fermi level the density of states, per eV and atom and averaged over about 0.1 eV, is highest (1.51) at +0.50 eV. Within 1.5 eV of the Fermi level it is lowest (0.59) at +1.35 eV."]}, "run_times": {"this_property": ["Our DFT code, r²SCAN single point with density of states (6 atoms, 726 k-points, 4,000-point k-mesh for the density of states, spin-polarised): 61 s on 16 vCPUs (AMD EPYC)."]}}